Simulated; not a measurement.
{"formula": "Ta6Mo5Au", "space_group": "Immm", "property": "plasma frequency and Fermi velocity", "method": {"name": "r²SCAN", "program": "The DFT code and BoltzTraP2 26.3.1", "known_error": "In our tests on 28 metals, its plasma frequencies missed the measured ones by 13% in the median and were mostly too high, most of all in the magnets Fe and FeSn, at 1.7 and 2.6 times the measured."}, "notes": ["BoltzTraP2 interpolated the bands from 3306 irreducible k-points. The sums over the Fermi surface are at 300 K, without spin–orbit coupling. The plasma frequency is Drude's, unscreened. All electrons are taken to have one mean free path λ, which isn't calculated. Correlations that make electrons heavier are left out."], "values": {"plasma_frequency_eV": 3.7, "rms_fermi_velocity_1e5_m_per_s": 4.29, "resistivity_times_mean_free_path_1e-16_ohm_m2": 17.0, "lowest_plasma_frequency_eV": 3.47, "highest_plasma_frequency_eV": 4.02, "resistivity_times_mean_free_path_along_best_axis_1e-16_ohm_m2": 14.8, "resistivity_times_mean_free_path_along_worst_axis_1e-16_ohm_m2": 19.9}, "structure": {"cell": {"a": 4.561, "b": 6.473, "c": 13.641}, "sites": [["Ta", "4g", 0, 0.2352, 0], ["Ta", "8l", 0, 0.2566, 0.3292], ["Mo", "2b", 0, 0.5, 0.5], ["Mo", "4i", 0, 0, 0.1677], ["Mo", "4j", 0.5, 0, 0.338], ["Au", "2c", 0.5, 0.5, 0]], "relaxed_in": "r²SCAN", "starting_structure": "a calculated one from the Alexandria database"}, "ground_state": {"method": "r²SCAN", "program": "dft", "energy_above_hull_meV_per_atom": 16, "magnetic_order": "none"}, "notes_on_the_results": {"notes": ["The plasma frequency is 4.02 eV along b, 3.58 along a and 3.47 along c, with a root mean square of 3.70. On their own k-mesh, these sums have 0.48 states per eV and atom at the Fermi level.", "The resistivity times λ is 14.8 × 10⁻¹⁶ Ω m² along b, 17.2 along a and 19.9 along c, with a harmonic mean of 17.0."]}, "run_times": {"this_property": ["r²SCAN single point with band energies, 11 runs (12 atoms, 240 k-points): from 8 s (bands at 66 k-points) to 45 s (bands at 1,102 k-points) on 16 vCPUs (AMD EPYC), summing to 5.3 min.", "BoltzTraP2, band interpolation and Boltzmann transport, 4 runs (12 atoms, 8 bands): from 5 s (66 irreducible k-points) to 9 s (1,178 irreducible k-points) on 4 vCPUs (AMD EPYC), summing to 25 s.", "BoltzTraP2, band interpolation and Boltzmann transport (12 atoms, 8 bands, 3,306 irreducible k-points): 40 s on 32 vCPUs (AMD EPYC).", "Together these used 1.8 vCPU-hours."]}}